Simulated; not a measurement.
{"formula": "Sr3Fe2IrO9", "space_group": "P-3m1", "property": "altermagnetism and spin splitting", "method": {"name": "r²SCAN+U (U = 2.5 eV on Fe)", "program": "dft", "known_error": "Its classing of a given order agreed with a second analysis for all 137 antiferromagnets in our tests, so it is as sure as the calculated order and structure."}, "notes": ["These values belong to the calculated collinear order, which may well not be the real one, and another order would have others.", "In the calculated order, spins are opposed in all of the Fe–Fe pairs at 3.81 Å and in none of the Fe–Ir pairs at 4.01 Å. The real crystal's pattern can be another.", "The values leave out spin–orbit coupling.", "The remaining notes are on the crystal's structure and ground state.", "The magnetic orders were compared without spin–orbit coupling, which is strong on Ir, and can change which is lowest.", "r²SCAN+U can choose the wrong magnetic order, or give one to a crystal that really has none."], "caution": "The crystal's structure or ground state is in some doubt; see the notes after the results.", "structure": {"cell": {"a": 5.574, "c": 6.841}, "sites": [["Sr", "1a", 0, 0, 0], ["Sr", "2d", "1/3", "2/3", 0.3279], ["Fe", "2d", "1/3", "2/3", 0.8506], ["Ir", "1b", 0, 0, 0.5], ["O", "3e", 0.5, 0, 0], ["O", "6i", 0.1634, 0.8366, 0.6612]], "relaxed_in": "r²SCAN+U (U = 2.5 eV on Fe)", "starting_structure": "a calculated one from the Alexandria database"}, "values": {"is_altermagnet": false, "largest_spin_moment_within_a_sphere_μB": 3.82}, "ground_state": {"method": "r²SCAN+U", "program": "dft", "energy_above_hull_meV_per_atom": 0, "magnetic_order": "antiferromagnetic"}, "notes_on_the_results": {"notes": ["It isn't an altermagnet, since a translation takes one spin's atoms to the other's, which makes the two spins' bands the same at every k-point. None of the orders that were searched is one.", "The remaining notes are on the crystal's structure and ground state.", "The crystal has moments on Ir, which has no U, and in our tests on such compounds the gap in r²SCAN+U was typically a third of HSE06's."]}}